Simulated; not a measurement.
{"formula": "Mn2Co6C", "space_group": "Fm-3m", "property": "orbital make-up of the electronic states", "method": {"name": "r²SCAN, with Löwdin's projections of the states", "program": "our DFT code", "known_error": "In our tests on 61 crystals, our DFT code and VASP agreed within 0.05 eV on a centre and 1 point on a share nine times in ten, but another choice of orbitals often changes a share by 10 to 60% of itself, and typically moves a centre by 0.1 eV, or by 0.3 for an early metal's d and 0.7 for a metal's p."}, "notes": ["Our DFT code projects the states on free atoms' orbitals, made orthogonal by Löwdin's method, and our own script averages over energy, so counts and shares are approximate.", "A shell's centre is the mean energy of the middle 80% of its filled states, over all its element's atoms, and its marks are the means around their 10% and 90% points. Its count includes its share of the bonds, so a formally empty shell has one too.", "Energies are from the Fermi level, and states are counted down to −12 eV, or −17 for C 2p. A shell may have gaps between its marks, so its centre is a mean and needn't be a level. Weight in a distant band can pull a mark far out, and the centre too.", "Densities of states are of both spins, and are converged to about 5%, except beside narrow peaks and in dips. Those at the Fermi level are averaged over about 0.1 eV, so beside a steep edge they take in its tail.", "The rest of the states lies in shells that aren't named, such as most elements' outer s, or in no orbital, as between the atoms. Most metals' empty p shells aren't projected on, so their neighbours' counts and shares take in part of that weight.", "The remaining notes are on the crystal's structure and ground state.", "r²SCAN puts the magnetic metals Cr, Fe and Co too low in energy beside many of their compounds, so one that has been made can seem unstable, most of all where that element is among its competing phases.", "r²SCAN can give a metal moments that are too large, or that the real one lacks, and can choose the wrong order."], "structure": {"cell": {"a": 7.263}, "sites": [["Mn", "8c", 0.25, 0.25, 0.25], ["Co", "24e", 0.2576, 0, 0], ["C", "4a", 0, 0, 0]], "relaxed_in": "r²SCAN", "starting_structure": "a calculated one from the Alexandria database"}, "values": {"filled_shells": {"Mn 3d": {"electrons_per_atom": 5.7, "centre_eV": -2.24, "lower_mark_eV": -4.2, "upper_mark_eV": -0.5}, "Co 3d": {"electrons_per_atom": 7.8, "centre_eV": -2.0, "lower_mark_eV": -4.3, "upper_mark_eV": -0.3}, "C 2p": {"electrons_per_atom": 3.4, "centre_eV": -5.92, "lower_mark_eV": -7.2, "upper_mark_eV": -2.8}}, "states_at_the_fermi_level_per_eV_per_atom": 1.16, "mean_states_per_eV_per_atom_in_ranges_from_the_fermi_level": {"−1.5 to 0 eV": 1.7, "−0.3 to 0 eV": 1.9, "0 to 0.3 eV": 0.74, "0 to 1.5 eV": 0.48}, "shares_at_the_fermi_level_percent": {"Co 3d": 76, "Mn 3d": 12, "C 2p": 2, "the rest": 10}, "states_at_the_fermi_level_per_eV_per_atom_of_its_element": {"Mn 3d": 0.62, "Co 3d": 1.32, "C 2p": 0.22}}, "ground_state": {"method": "r²SCAN", "program": "our DFT code", "energy_above_hull_meV_per_atom": 180, "magnetic_order": "ferromagnetic"}, "notes_on_the_results": {"notes": ["Within 1.5 eV of the Fermi level the density of states, per eV and atom and averaged over about 0.1 eV, is highest (2.13) at −0.20 eV. Within 1.5 eV of the Fermi level it is lowest (0.34) at +1.05 eV.", "The remaining notes are on the crystal's structure and ground state.", "The search of magnetic orders also led to another form, with space group I4/mmm and 10.82 Å³ per atom, which is 12 meV per atom lower, and which the energy above the hull doesn't count."]}, "run_times": {"this_property": ["Our DFT code, r²SCAN single point with density of states (9 atoms, 9×9×9 k-mesh, 16×16×16 k-mesh for the density of states, spin-polarised): 26 s on 16 vCPUs (Intel Xeon)."]}}